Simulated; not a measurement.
{"formula": "Mn2PdI6", "space_group": "P-31m", "property": "band gap", "method": {"name": "HSE06, without phonons or spin–orbit coupling", "program": "dft", "known_error": "In our tests on 44 magnetic insulators of 3d metals, HSE06 missed the measured gap, mostly an edge of absorption, by 0.7 eV on average, and was usually too wide."}, "notes": ["Whether the gap is direct is judged in the zone of the magnetic cell, which is twice as large as the crystal's primitive cell and folds its bands.", "Spin–orbit coupling, which is left out, may narrow this gap.", "In our tests on 207 iodides, it took 0.2 eV off the gap in the median, and up to 0.5.", "The remaining notes are on the crystal's structure and ground state.", "r²SCAN+U+rVV10 can choose the wrong magnetic order, or give one to a crystal that really has none."], "structure": {"cell": {"a": 7.118, "c": 6.748}, "sites": [["Mn", "2c", "1/3", "2/3", 0], ["Pd", "1a", 0, 0, 0], ["I", "6k", 0.3271, 0, 0.2428]], "relaxed_in": "r²SCAN+U+rVV10 (U = 1.7 eV on Mn)", "starting_structure": "a calculated one from the Alexandria database"}, "values": {"band_gap_eV": 1.58, "gap_type": "indirect, but nearly direct", "least_direct_gap_eV": 1.6, "band_gap_with_spin_orbit_eV": null, "sizes_of_the_largest_moments_within_atomic_spheres_μB": {"Mn": 4.62, "Pd": 1.01}}, "ground_state": {"method": "r²SCAN+U+rVV10", "program": "dft", "energy_above_hull_meV_per_atom": 39, "band_gap_eV": 0.83, "band_gap_with_spin_orbit_eV": 0.76, "magnetic_order": "antiferromagnetic"}, "notes_on_the_results": {"notes": ["HSE06 with spin–orbit coupling isn't set up here for magnets. The change that the coupling makes in r²SCAN+U+rVV10 would leave a gap of 1.51 eV, but what it does to this partly filled shell there needn't hold in HSE06."]}, "run_times": {"this_property": ["HSE06 single point with band energies (18 atoms, 18 k-points, bands at 5 k-points, spin-polarised): 2.1 min on 32 vCPUs (Intel Xeon)."]}}